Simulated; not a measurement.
{"formula": "VRuIrAl", "space_group": "F-43m", "property": "Bader charges", "method": {"name": "r²SCAN, with Bader's analysis of the density", "program": "our DFT code", "known_error": "In our tests on over 100 crystals, our DFT code's and VASP's mean charges of an element differed by 0.01 e in the median, and by about 0.3 e at most, in perchlorates, where our DFT code's match a calculation with all the electrons."}, "notes": ["A Bader charge is not an oxidation state: in a salt it's usually smaller, and in an alloy it also counts how the atoms share the space.", "Our own script averages the atoms' charges, and gives any maximum of the density on a bond between two like atoms of a non-metal or metalloid to those atoms.", "Electrons between the atoms, as in an electride, count as an atom's unless the density has a maximum there.", "The values leave out spin–orbit coupling.", "The remaining notes are on the crystal's structure and ground state.", "r²SCAN can give a metal moments that are too large, or that the real one lacks, and can choose the wrong order."], "caution": "The crystal's structure or ground state is in some doubt; see the notes after the results.", "values": {"mean_charges_e": {"V": 1.27, "Ru": -1.18, "Ir": -2.22, "Al": 2.13}, "mean_basin_volumes_Å3": {"V": 8.8, "Ru": 18.2, "Ir": 22.3, "Al": 4.7}}, "structure": {"cell": {"a": 5.996}, "sites": [["V", "4a", 0, 0, 0], ["Ru", "4c", 0.25, 0.25, 0.25], ["Ir", "4d", 0.75, 0.75, 0.75], ["Al", "4b", 0.5, 0.5, 0.5]], "relaxed_in": "r²SCAN", "starting_structure": "a calculated one from the Alexandria database"}, "ground_state": {"method": "r²SCAN", "program": "our DFT code", "energy_above_hull_meV_per_atom": 43, "magnetic_order": "ferromagnetic", "kind_of_order_is_decided_in_this_method": false}, "notes_on_the_results": {"notes": ["The remaining notes are on the crystal's structure and ground state.", "The magnetic order is undecided, since the lowest states are too close to rank with confidence."]}, "run_times": {"this_property": ["Our DFT code, r²SCAN single point with Bader charges (4 atoms, 16×16×16 k-mesh, spin-polarised): 46 s on 4 vCPUs (AMD EPYC)."]}}